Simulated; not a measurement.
{"material": "amorphous Ge₂₅Sb₁₅Se₆₀", "nominal_atomic_percent": {"Ge": 25.0, "Sb": 15.0, "Se": 60.0}, "how_its_cells_were_made": "A learned potential (a NEP) cooled 6 melts of about 100 atoms (starting temperature 1200 K) at 0.7 K/ps, under 0.3 GPa, and another, PET-MAD, annealed them. VASP, in r²SCAN+rVV10 without spin, then relaxed each glass's atoms and volume at 0 K. The melts were cooled under a load, which was chosen to bring six trial glasses near their measured densities. So fast a quench leaves more disorder than a real glass has, and the composition may really crystallise or unmix.", "cell": "Number 5 of 6. One cell's values scatter about the glass's.", "atoms_in_the_cell": {"Ge": 24, "Sb": 14, "Se": 58}, "structure": {"method": "A learned potential's quench, last relaxed in r²SCAN+rVV10 by our DFT code.", "cubic_cell_side_angstrom": 14.016, "positions_angstrom": {"Ge": [[5.83, 13.06, 5.98], [9.53, 6.21, 12.18], [0.66, 0.38, 12.61], [2.2, 7.39, 4.45], [8.1, 5.21, 9.42], [7.78, 4.53, 3.04], [3.95, 9.75, 5.75], [1.23, 11.18, 0.29], [1.57, 6.69, 10.47], [8.06, 9.87, 0.52], [6.33, 2.23, 0.59], [12.9, 9.51, 9.5], [5.15, 1.28, 3.93], [12.2, 13.58, 5.27], [1.93, 1.74, 10.16], [0.65, 4.58, 3.57], [3.82, 4.37, 2.17], [12.1, 4.62, 1.31], [2.73, 3.95, 9.15], [10.42, 10.08, 5.42], [9.49, 1.58, 13.65], [9.95, 7.32, 2.76], [10.98, 12.51, 8.56], [13.53, 0.92, 2.38]], "Sb": [[4.2, 12.5, 0.22], [6.61, 3.06, 7.35], [4.73, 9.26, 2.25], [11.04, 11.57, 2.24], [5.07, 0.14, 10.14], [0.17, 6.19, 7.17], [9.43, 6.22, 5.94], [5.97, 7.74, 12.17], [3.82, 9.45, 9.59], [11.73, 11.9, 12.14], [12.77, 3.97, 12.82], [0.6, 7.41, 13.75], [13.82, 2.46, 7.39], [7.46, 10.93, 10.09]], "Se": [[12.35, 4.44, 6.5], [12.64, 11.29, 5.16], [7.23, 0.33, 4.51], [9.76, 5.34, 1.39], [8.61, 2.93, 9.0], [12.56, 3.21, 3.19], [3.75, 0.08, 5.43], [6.27, 8.93, 8.84], [2.77, 13.72, 9.14], [2.07, 3.56, 6.76], [5.25, 4.32, 0.27], [3.33, 9.81, 13.99], [11.56, 6.87, 4.41], [4.54, 1.0, 1.61], [2.45, 9.93, 3.87], [1.98, 12.83, 1.75], [2.69, 10.61, 7.51], [7.04, 5.31, 11.63], [13.66, 1.09, 10.58], [3.1, 6.65, 2.16], [9.03, 3.81, 5.04], [1.82, 3.17, 1.92], [12.77, 0.8, 13.99], [8.24, 2.17, 1.97], [12.46, 6.58, 12.53], [9.97, 6.53, 9.7], [11.18, 0.22, 3.17], [9.75, 12.15, 13.91], [4.45, 7.47, 5.56], [5.83, 11.65, 1.99], [6.74, 13.51, 8.17], [10.91, 0.39, 7.09], [7.2, 1.43, 12.61], [10.39, 8.88, 1.09], [7.98, 7.46, 4.08], [8.98, 11.36, 3.74], [6.58, 7.6, 0.69], [2.26, 5.67, 12.47], [13.56, 6.4, 2.0], [12.51, 8.33, 7.49], [1.39, 12.15, 12.13], [13.26, 11.84, 9.01], [8.17, 9.1, 12.01], [5.0, 2.97, 9.44], [9.61, 10.84, 7.68], [6.66, 5.71, 7.61], [13.83, 5.38, 9.58], [13.33, 10.01, 0.63], [11.14, 9.54, 11.09], [0.85, 8.98, 10.87], [5.02, 3.69, 4.18], [10.09, 13.35, 10.61], [5.35, 11.64, 11.39], [2.61, 1.74, 12.52], [10.27, 3.61, 12.15], [3.36, 6.89, 8.95], [0.24, 0.79, 5.41], [6.09, 10.75, 5.48]]}}, "density": {"method": "The volume that VASP's r²SCAN+rVV10 gave after the learned potential's quench.", "known_error": "It was about 4% under the measured density in 32 chalcogenide glasses and films.", "g_per_cm3": 4.84}, "thermal_conductivity": {"method": "Calculated by the harmonic theory of Allen and Feldman, in r²SCAN+rVV10 without spin, by our plane-wave PAW DFT code. That relaxed the cell's atoms again at its volume, to 0.003 eV/Å, and found its force constants by perturbation theory, at 300 eV and Γ. They were interpolated to 4×4×4 wavevectors, with the long-ranged forces of the Born charges. A mode's diffusivity sums its couplings to the others by the heat flux, and we gave that sum's delta function a Gaussian's standard deviation of 0.4 meV, which is four spacings of the lower half of the modes. The modes have Bose–Einstein statistics, and the structure is frozen at every temperature. Anharmonicity, the long free paths of sound waves, any electrons' heat and a film's interfaces are left out.", "known_error": "It usually reads low, and it failed its check on changes. For about 35 chalcogenide glasses and films at room temperature, it gave a median of about 0.75 of the measured value, and 0.6 to 1.15 for eight in ten. Most bulk selenides read about 0.7, as did Ge₂Sb₂Te₅, the best-measured film, while one laboratory's films and two Te-rich glasses mostly read high. It followed the changes among bulk Ge–Ga–Se glasses, but among like tellurides it did worse than assuming none. Other temperatures are unchecked, and many such glasses soften or crystallise below 600 K.", "at_300_k_w_per_m_k": 0.176, "along_x_y_and_z_at_300_k_w_per_m_k": [0.15, 0.182, 0.196], "by_temperature_w_per_m_k": {"100 K": 0.157, "150 K": 0.168, "200 K": 0.172, "250 K": 0.175, "300 K": 0.176, "400 K": 0.177, "500 K": 0.178, "600 K": 0.178}}, "dielectric_response": {"method": "Perturbation theory in r²SCAN+rVV10 by our DFT code, on one shifted k-point, with the ions' part from the harmonic modes at Γ. One soft mode can dominate that part in a cell.", "known_error": "These weren't checked against measurements, and defect levels in a quenched cell's gap can inflate them. In 99 chalcogenide cells the electronic constant was a median 6% above that of a method in VASP, and the static one 9%. In this cell, the program warned that the k-points may be too few for this response.", "electronic_dielectric_constant": 9.36, "static_dielectric_constant": 19.5, "mean_born_charges_e": {"Ge": 2.45, "Sb": 3.27, "Se": -1.8}}, "run_times": ["r²SCAN+rVV10 relaxation, perturbation theory with a field and Allen–Feldman sums in our DFT code (96 atoms): 996 s on 16 vCPUs (AMD EPYC)."]}